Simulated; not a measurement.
{"formula": "Bi2O2Te", "space_group": "I4/mmm", "property": "barrier to an ion's migration", "of": {"ion": "Bi", "charge": 3, "mechanism": "vacancy", "path": "the easiest that leads in all three directions"}, "method": {"name": "r²SCAN in a supercell, on paths from nudged elastic bands in the learned potential PET-MAD", "program": "The DFT code, with UPET 0.3.1 and ASE 3.30 for the paths"}, "notes": ["The barrier is the least energy, above the lowest form of one isolated vacancy, at which the hops that were found join into one network in three directions. The energy to make the vacancy, its binding to other defects, and zero-point motion are left out.", "The potential's own values come from structures that the learned potential PET-MAD relaxed and DFT didn't. The potential was trained on r²SCAN, and has no notion of charge.", "Fixed settings of the search for hops, unless a run says otherwise: BFGS relaxes the defect's forms to 0.015 eV/Å or for 150 steps, whichever comes first. A band starts with 5 to 9 images between its ends, and has springs of 1 eV/Å² and the improved tangent. FIRE moves it to 0.3 eV/Å or for 25 steps, and then, with its top image climbing and looser limits for the others, to 0.04 eV/Å or for 80 steps. A band that passes a resting place is split there. A top image that hasn't settled is then moved on its own, by BFGS. A hop is given up if its ends relax to other places, if over 0.12 eV/Å is left on its top image, or if an atom jumps over 2.2 Å between images. In a larger cell BFGS relaxes each form and saddle to 0.01 eV/Å or for 110 steps, with a saddle kept from moving along its band. Any band still running 120 minutes into the search is stopped, and so is any relaxation at 180 minutes.", "Fixed settings of DFT's correction of a hop: it takes up to 10 quasi-Newton steps, which start from the potential's force constants and move no atom over 0.2 Å. They end once the next is predicted to change the energy by under 0.02 eV, or 0.06 after the last that is allowed, and that change is added. A saddle whose first forces reach 0.15 eV/Å (rms) is also tested by a step off it, if any step is left.", "The values leave out spin–orbit coupling.", "The remaining notes are on the crystal's structure and ground state.", "Without spin–orbit coupling, the gap in r²SCAN of a compound of Pb, Bi or Po can be far wider than the real one, as it is in PbTe and Bi₂Te₃.", "With spin–orbit coupling a gap in r²SCAN is usually too narrow, so it needn't be nearer the real one than the gap without."], "caution": "Some of these results are doubtful; see the notes after them.", "values": {"barrier_in_all_three_directions_eV": 2.48, "hops_calculated_in_DFT": [{"between": "two Bi sites", "length_Å": 3.74, "saddle_above_the_lowest_form_eV": 2.48}], "neighbours_of_the_moving_ion": {"at_the_limiting_saddle": "2 O at 2.08 Å", "nearest_other_atom_there": "O at 2.84 Å", "nearest_O_there_had_they_not_moved": "1.60 Å", "nearest_O_when_it_is_on_its_lattice_site": "4 at 2.34 Å"}, "by_the_learned_potential_alone": {"barrier_in_all_three_directions_without_size_correction_eV": 2.51, "energies_along_the_limiting_hop_without_size_correction_eV": [0.0, 0.16, 0.9, 1.87, 2.51, 1.73, 0.72, 0.2, 0.0], "limiting_hop_bows_by_Å": 0.7}}, "structure": {"cell": {"a": 3.989, "c": 12.79}, "sites": [["Bi", "4e", 0, 0, 0.3458], ["O", "4d", 0, 0.5, 0.25], ["Te", "2a", 0, 0, 0]], "relaxed_in": "r²SCAN", "starting_structure": "a calculated one from the Materials Project"}, "ground_state": {"method": "r²SCAN", "program": "dft", "energy_above_hull_meV_per_atom": 0, "magnetic_order": "none"}, "notes_on_the_results": {"notes": ["The supercell has 45 atoms and repeats every 10.6 Å, with the crystal's lattice held. The vacancy is made by removing Bi³⁺, against a uniform background charge, so no polaron goes with it. The crystal's gap is too narrow to tell whether the vacancy keeps that charge, or passes some of it to the bands.", "The path also needs 1 other kind of hop, with a lower saddle, which this calculation left to the potential.", "The barrier isn't corrected for the strain between the defect and its periodic copies, which is often worth 0.1 eV. The potential's correction, from a cell of 270 atoms (17.5 Å), wasn't applied, since its energies, on structures that it relaxed and DFT didn't, shift there against each other by up to 0.27 eV, which is more than strain would explain, so the cell's size may matter more than usual. By a sum over point charges, the charge's interaction with its copies makes the barrier too high by about 2.0 eV divided by the static permittivity, which wasn't calculated.", "On the potential's vacancy and saddle, r²SCAN found forces of 0.26 eV/Å (rms). Relaxing them in r²SCAN moved atoms by up to 0.15 Å. That took 1 step for the vacancy and 3 steps for the saddle.", "The easiest path, which crosses the crystal in the ab plane, takes 2.39 eV with a size correction, by a calculation that rests partly on structures which only the potential relaxed.", "In the supercell the potential has 2.27 eV for the saddle that limits its own easiest path, and on the same structures, with no atom moved, a second potential, PET-OMat, has 2.19 eV.", "The search follows a limited number of forms and hops, and can miss a lower path. Of 5 candidate hops, 3 were followed to a saddle."]}, "run_times": {"this_property": ["The learned potential PET-MAD, relaxations and nudged elastic bands for a vacancy's hops (44 atoms, at least 3 paths, minima and saddles relaxed again with 269 atoms): 2.5 min on 16 vCPUs (Intel Xeon).", "The learned potential PET-MAD, finite-difference Hessian to precondition DFT's steps, 2 runs (44 atoms): 28 to 35 s each on 4 vCPUs (Intel Xeon).", "r²SCAN single point, 7 runs (44 atoms, 4 k-points, charged cell): 27 to 67 s each on 4 vCPUs (AMD EPYC), summing to 6.0 min.", "Together these used 68 vCPU-minutes."]}}